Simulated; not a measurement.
{"series": "Loss of OMe from Nb(OMe)Z4 as a radical, in the gas", "what_changes": "the ligand Z, which stays", "about": "These values are gathered from the members' own records, and the series may have further members that aren't given here. A pair of members is compared in the methods that have both. The methods disagree on it if two put it in opposite orders, each by more than any stated margin, and it's otherwise too close to tell if one is within that margin. Signs are counted likewise. A percentage is null where the mean size is within the margin. Agreement between methods doesn't show that they're right.", "quantities": [{"quantity": "the reaction's enthalpy at 298 K, in kJ/mol", "methods_and_checks": ["Single points, in Gaussian bases, on PBE0-D3(BJ) structures, with shared vibrational and spin–orbit terms. CCSD(T) is in a triple-zeta basis, with MP2's correction to quadruple zeta. A member may never have been made. The check that follows covers only the members that are marked as within it. On 30 measured transition metals' bond enthalpies (nearly all to F, Cl or methyl, and none of them to Zr or Hf), ωB97M-V is off by a mean of 18 kJ/mol (4.8%), and passes the marks that were set beforehand."], "members": [{"member": "NbF4(OMe) (Z = F)", "ωB97M-V": 365.8, "PBE0-D3(BJ)": 363.2, "r²SCAN-D4": 379.8, "ωB97M(2)": 382.7, "CCSD(T)": 384.7}, {"member": "NbCl4(OMe) (Z = Cl)", "note": "ωB97M-V's reaction energy is 26 kJ/mol below CCSD(T)'s 343 (both electronic), so the main value is unsure.", "ωB97M-V": 302.7, "PBE0-D3(BJ)": 303.6, "r²SCAN-D4": 320.4, "ωB97M(2)": 329.0, "CCSD(T)": 328.5}, {"member": "Nb(OMe)5 (Z = OMe, methoxo)", "ωB97M-V": 366.7, "PBE0-D3(BJ)": 354.7, "r²SCAN-D4": 370.0, "ωB97M(2)": 385.4, "CCSD(T)": 388.0}], "agreement": {"margin": 4.0, "all methods": {"on_each_member's_sign": {"agree": 3, "disagree": 0}, "on_each_pair's_order": {"agree": 2, "disagree": 0, "too_close_to_tell": 1}}, "PBE0-D3(BJ) against ωB97M-V": {"on_each_member's_sign": {"agree": 3, "disagree": 0}, "on_each_pair's_order": {"agree": 2, "disagree": 0, "too_close_to_tell": 1}, "mean_difference": -4.57, "mean_absolute_difference_as_percent_of_the_mean_size": 1.5, "mean_absolute_difference_in_changes_between_members_as_percent_of_their_mean_size": 20.2}, "r²SCAN-D4 against ωB97M-V": {"on_each_member's_sign": {"agree": 3, "disagree": 0}, "on_each_pair's_order": {"agree": 2, "disagree": 0, "too_close_to_tell": 1}, "mean_difference": 11.7, "mean_absolute_difference_as_percent_of_the_mean_size": 3.4, "mean_absolute_difference_in_changes_between_members_as_percent_of_their_mean_size": 22.5}, "ωB97M(2) against ωB97M-V": {"on_each_member's_sign": {"agree": 3, "disagree": 0}, "on_each_pair's_order": {"agree": 2, "disagree": 0, "too_close_to_tell": 1}, "mean_difference": 20.6, "mean_absolute_difference_as_percent_of_the_mean_size": 6.0, "mean_absolute_difference_in_changes_between_members_as_percent_of_their_mean_size": 14.7}, "CCSD(T) against ωB97M-V": {"on_each_member's_sign": {"agree": 3, "disagree": 0}, "on_each_pair's_order": {"agree": 2, "disagree": 0, "too_close_to_tell": 1}, "mean_difference": 22.0, "mean_absolute_difference_as_percent_of_the_mean_size": 6.4, "mean_absolute_difference_in_changes_between_members_as_percent_of_their_mean_size": 10.8}}}, {"quantity": "the length of the bond that breaks, in Å", "methods_and_checks": ["Relaxed in PBE0-D3(BJ), in the DFT code. On 33 measured gas-phase bond lengths, PBE0-D3(BJ) is off by a mean of 0.009 Å (0.5%), and passes the marks that were set beforehand."], "members": [{"member": "NbF4(OMe) (Z = F)", "PBE0-D3(BJ)": 1.845}, {"member": "NbCl4(OMe) (Z = Cl)", "PBE0-D3(BJ)": 1.835}, {"member": "Nb(OMe)5 (Z = OMe, methoxo)", "PBE0-D3(BJ)": 1.914}]}]}